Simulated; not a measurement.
{"material": "amorphous Fe₆₉B₁₈Al₈Hf₅", "nominal_atomic_percent": {"Al": 8.0, "B": 18.0, "Fe": 69.0, "Hf": 5.0}, "how_its_cells_were_made": "The learned potential PET-OMat-S 1.0 cooled 4 melts of about 100 atoms (starting temperature 2500 to 2900 K) at 68 to 79 K/ps, with its pressure corrected to DFT's, to 45% of their starting temperature, and then to 300 K in a few ps. VASP, in r²SCAN at one k-point, with collinear spin from a ferromagnetic start, then relaxed each glass's atoms and volume at 0 K. So fast a quench leaves more disorder than a real glass has, and the composition may really crystallise or unmix.", "cell": "Number 1 of 4. One cell's values scatter about the glass's.", "atoms_in_the_cell": {"Al": 8, "B": 18, "Fe": 69, "Hf": 5}, "structure": {"method": "A learned potential's quench, relaxed in r²SCAN by VASP.", "cubic_cell_side_angstrom": 10.41, "positions_angstrom": {"Al": [[6.36, 10.31, 7.68], [2.39, 8.26, 6.4], [5.8, 1.87, 5.73], [8.53, 2.75, 9.23], [2.81, 8.68, 1.0], [0.67, 9.49, 2.43], [4.16, 4.14, 4.21], [4.1, 4.84, 10.3]], "B": [[9.63, 0.76, 5.4], [2.26, 1.37, 9.32], [1.3, 7.33, 4.64], [7.09, 4.89, 1.71], [7.41, 8.7, 0.38], [4.53, 8.83, 2.67], [5.46, 2.17, 1.28], [5.89, 7.66, 2.64], [0.76, 4.71, 7.59], [4.52, 3.58, 8.61], [10.25, 0.39, 6.97], [8.17, 0.88, 2.41], [2.56, 10.34, 5.3], [1.49, 5.09, 2.18], [9.11, 7.83, 5.62], [10.1, 4.68, 6.16], [2.96, 0.44, 0.18], [8.56, 2.64, 3.14]], "Fe": [[6.16, 6.29, 0.56], [8.46, 4.85, 0.18], [3.86, 2.15, 2.77], [1.08, 1.54, 5.57], [2.06, 6.21, 0.29], [7.65, 2.88, 1.45], [0.43, 6.61, 6.37], [8.37, 5.79, 5.5], [10.34, 3.49, 2.1], [6.27, 2.54, 8.13], [2.19, 8.11, 8.9], [2.79, 3.78, 1.58], [4.22, 1.45, 7.91], [6.67, 9.59, 2.65], [2.14, 0.69, 3.46], [5.28, 4.01, 1.99], [4.3, 9.97, 6.38], [8.77, 9.74, 9.14], [8.93, 9.55, 1.35], [4.96, 8.02, 4.66], [0.2, 8.84, 7.83], [9.6, 1.34, 0.74], [0.38, 6.39, 9.0], [6.26, 1.55, 3.02], [4.44, 0.27, 1.5], [7.95, 7.17, 1.9], [3.33, 1.96, 5.49], [2.01, 0.19, 7.44], [8.53, 7.14, 9.93], [3.99, 2.29, 10.26], [6.88, 3.68, 4.16], [8.64, 4.91, 3.05], [2.27, 2.83, 7.78], [5.39, 8.59, 0.8], [8.85, 9.62, 3.9], [6.82, 7.86, 6.51], [2.74, 8.7, 3.86], [10.24, 2.83, 7.17], [1.12, 10.04, 10.12], [1.82, 4.13, 5.83], [0.53, 9.42, 5.16], [6.23, 5.8, 3.35], [7.94, 1.39, 4.63], [0.16, 1.22, 8.86], [1.7, 3.08, 3.63], [10.18, 1.22, 3.29], [6.24, 3.63, 10.22], [0.23, 8.04, 0.46], [4.22, 7.18, 9.76], [4.62, 7.78, 7.37], [7.74, 3.67, 6.46], [10.18, 5.91, 1.37], [6.52, 9.98, 5.14], [4.57, 3.81, 6.62], [8.72, 7.27, 7.64], [4.11, 9.74, 9.21], [6.46, 8.25, 9.03], [0.5, 5.31, 4.09], [4.45, 0.08, 4.01], [7.4, 7.66, 4.21], [8.57, 9.58, 6.44], [8.25, 1.41, 7.11], [1.46, 7.12, 2.63], [3.05, 6.24, 5.07], [9.75, 7.41, 3.62], [5.54, 5.83, 5.65], [9.67, 3.21, 4.78], [1.64, 1.65, 1.25], [9.11, 4.98, 8.08]], "Hf": [[3.87, 6.37, 2.28], [2.97, 5.65, 7.84], [6.76, 0.65, 0.04], [6.34, 5.55, 8.27], [0.9, 3.75, 9.92]]}}, "density": {"method": "The volume that VASP's r²SCAN gave after the learned potential's quench.", "known_error": "Against 31 measured amorphous metals it was 3% high on average, and its root-mean-square error in a change was 9%.", "g_per_cm3": 7.59}}